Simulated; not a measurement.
{"formula": "Ni3Se4O10Cl2", "space_group": "C2/m", "property": "refractive index and optical absorption", "method": {"name": "r²SCAN+U by independent particles, moved to HSE06's gap, without excitons, local fields, phonons or spin–orbit coupling", "program": "dft", "known_error": "We have no test on magnets, and in our tests on 54 other crystals with direct gaps over 1.2 eV, it missed the refractive index measured below the gap by 3% on average."}, "notes": ["In a magnet one shift for all transitions is crude, and those within an ion's own shell, which colour many such crystals, are missing.", "The onsets share the error of HSE06's gap. In our tests on 44 magnetic insulators of 3d metals, HSE06 missed the measured gap, mostly an edge of absorption, by 0.7 eV on average, and was usually too wide.", "Coordinates of k are in the reciprocal axes of the conventional cell.", "The remaining notes are on the crystal's structure and ground state.", "In our tests on oxides of divalent Mn or Ni, the gap in r²SCAN with a U was mostly too narrow, by up to 1.8 eV.", "r²SCAN+U can choose the wrong magnetic order, or give one to a crystal that really has none."], "structure": {"cell": {"a": 7.263, "b": 13.847, "c": 5.771, "beta": 106.79}, "sites": [["Ni", "2a", 0, 0, 0], ["Ni", "4h", 0, 0.1272, 0.5], ["Se", "8j", 0.1517, 0.338, 0.7769], ["Cl", "4i", 0.2031, 0, 0.7438], ["O", "4h", 0, 0.3879, 0.5], ["O", "8j", 0.1405, 0.1095, 0.2345], ["O", "8j", 0.1854, 0.2236, 0.7109]], "relaxed_in": "r²SCAN+U (U = 2.4 eV on Ni)", "starting_structure": "a calculated one from the Materials Project"}, "values": {"refractive_index_at_long_wavelengths": 1.93, "electronic_permittivity": 3.73, "refractive_index_at_589_nm": 1.97, "refractive_index_at_589_nm_by_polarisation": {"at 28° from c": 1.86, "along b": 2.01, "at 45° from a": 2.05}, "birefringence_at_long_wavelengths": 0.179, "birefringence_at_589_nm": 0.198, "abbe_number": 31, "onset_of_direct_absorption_at_1_per_μm_eV": 4.85, "onset_above_band_gap_eV": 0.31, "onset_of_direct_absorption_at_10_per_μm_eV": 5.21, "direct_absorption_at_589_nm_per_μm": 0, "efficiency_of_an_ideal_solar_cell_0.5_μm_thick_by_direct_absorption_percent": 0.0}, "ground_state": {"method": "r²SCAN+U", "program": "dft", "energy_above_hull_meV_per_atom": 0, "magnetic_order": "ferrimagnetic"}, "notes_on_the_results": {"notes": ["Every transition is moved up by 1.13 eV, which makes the least direct gap 4.75 eV, as in HSE06. The band gap in HSE06 is 4.54 eV, and without a phonon or the flip of a spin nothing is absorbed between the two.", "The transition across r²SCAN+U's least direct gap, at a point near k = (0.48, 0, −0.16), is forbidden or nearly so: its Kane energy 2|p|²/m is under 0.01 eV. The first transition at that point whose mean Kane energy is 1 eV or more lies 1.03 eV higher.", "The polarisations' onsets lie close together: their spread, from where one reaches 1 per μm to where all do, is 0.04 eV.", "Up to 12 eV, the mean ε₂, smoothed, has a peak of 4.7 at 6.6 eV."]}, "run_times": {"this_property": ["HSE06 single point with band energies (19 atoms, 24 k-points, bands at 8 k-points, spin-polarised): 90 s on 16 vCPUs (AMD EPYC).", "r²SCAN+U single point with independent-particle optics, 2 runs (19 atoms, 150 k-points, spin-polarised): 6.1 min (1 k-point for the optics, 49 empty bands) and 52 min (74 empty bands) on 4 vCPUs (Intel Xeon).", "Together these used 4.3 vCPU-hours."]}}